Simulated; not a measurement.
{"series": "on bare Rh(111): MoO₂Cl₂ dissociates at its bond to L", "what_changes": "which ligand L reacts", "about": "These values are gathered from the members' own records, and the series may have further members that aren't given here. A pair of members is compared in the methods that have both. The methods disagree on it if two put it in opposite orders, each by more than any stated margin, and it's otherwise too close to tell if one is within that margin. Signs are counted likewise. A percentage is null where the mean size is within the margin. Agreement between methods doesn't show that they're right.", "quantities": [{"quantity": "the reaction energy, in eV", "methods_and_checks": ["Plane-wave PAW DFT on slabs in the DFT code, with no zero-point terms. A learned potential proposed the structures, r²SCAN+rVV10 converged them, and any other method is a single point on those. This sort of step missed our check against measurements. Against 10 barriers from the gas to the dissociation of H₂, CH₄ and NH₃ on elemental metals, derived from experiments, r²SCAN+rVV10 was off by 0.34 eV on average (55% of their mean size), and too low in 9. Of 24 differences over 0.3 eV between those cases, r²SCAN+rVV10 had the right sign in 24, and was off by 0.26 eV (35%) on average. Most of the references are for a rigid face, where ours relaxes. That of H₂ on Ru is on the way in from the gas, where ours is a later saddle. No precursor was checked. RPBE has no dispersion term, so can put a state that dispersion binds, as it does a large adsorbed molecule, far too high. The methods' agreement is therefore also counted without it."], "members": [{"member": "Cl", "note": "Its own record lists a doubt.", "r²SCAN+rVV10": -3.24, "rev-vdW-DF2": -2.66, "RPBE": -0.95}, {"member": "O", "note": "Its own record lists a doubt.", "r²SCAN+rVV10": -1.99, "rev-vdW-DF2": -1.47, "RPBE": 0.29}], "agreement": {"margin": 0.03, "all methods but RPBE": {"on_each_member's_sign": {"agree": 2, "disagree": 0}, "on_each_pair's_order": {"agree": 1, "disagree": 0}}, "all methods": {"on_each_member's_sign": {"agree": 1, "disagree": 1}, "on_each_pair's_order": {"agree": 1, "disagree": 0}}, "rev-vdW-DF2 against r²SCAN+rVV10": {"on_each_member's_sign": {"agree": 2, "disagree": 0}, "on_each_pair's_order": {"agree": 1, "disagree": 0}, "mean_difference": 0.55, "mean_absolute_difference_as_percent_of_the_mean_size": 21.0, "mean_absolute_difference_in_changes_between_members_as_percent_of_their_mean_size": 4.8}, "RPBE against r²SCAN+rVV10": {"on_each_member's_sign": {"agree": 1, "disagree": 1}, "on_each_pair's_order": {"agree": 1, "disagree": 0}, "mean_difference": 2.29, "mean_absolute_difference_as_percent_of_the_mean_size": 87.4, "mean_absolute_difference_in_changes_between_members_as_percent_of_their_mean_size": 0.8}}}]}